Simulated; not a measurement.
{"formula": "Ba2IrCu", "space_group": "Amm2", "property": "plasma frequency and Fermi velocity", "method": {"name": "r²SCAN", "program": "The DFT code and BoltzTraP2 26.3.1", "known_error": "In our tests on 28 metals, its plasma frequencies missed the measured ones by 13% in the median and were mostly too high, most of all in the magnets Fe and FeSn, at 1.7 and 2.6 times the measured."}, "notes": ["BoltzTraP2 interpolated the bands from 5382 irreducible k-points. The sums over the Fermi surface are at 300 K, without spin–orbit coupling. The plasma frequency is Drude's, unscreened. All electrons are taken to have one mean free path λ, which isn't calculated. Correlations that make electrons heavier are left out."], "caution": "The crystal's structure or ground state is in some doubt; see the notes after the results.", "structure": {"cell": {"a": 4.663, "b": 4.725, "c": 10.772}, "sites": [["Ba", "2a", 0, 0, 0], ["Ba", "2b", 0.5, 0, 0.2904], ["Ir", "2a", 0, 0, 0.6793], ["Cu", "2b", 0.5, 0, 0.605]], "relaxed_in": "r²SCAN", "starting_structure": "a calculated one from the Alexandria database"}, "values": {"plasma_frequency_eV": 1.6, "rms_fermi_velocity_1e5_m_per_s": 3.82, "resistivity_times_mean_free_path_1e-16_ohm_m2": 81.1, "lowest_plasma_frequency_eV": 1.06, "highest_plasma_frequency_eV": 2.24, "resistivity_times_mean_free_path_along_best_axis_1e-16_ohm_m2": 45.4, "resistivity_times_mean_free_path_along_worst_axis_1e-16_ohm_m2": 153}, "ground_state": {"method": "r²SCAN", "program": "dft", "energy_above_hull_meV_per_atom": 68, "magnetic_order": "none"}, "notes_on_the_results": {"notes": ["The plasma frequency is 2.24 eV along a, 1.24 along c and 1.06 along b, with a root mean square of 1.60. On their own k-mesh, these sums have 0.20 states per eV and atom at the Fermi level.", "The resistivity times λ is 45.4 × 10⁻¹⁶ Ω m² along a, 119 along c and 153 along b, with a harmonic mean of 81.1.", "The remaining notes are on the crystal's structure and ground state.", "Another structure of this formula, one from OQMD in space group R3m, lies 61 meV per atom below the crystal.", "Spin–orbit coupling takes the ground state's density of states at the Fermi level from 0.24 to 0.35 per eV per atom."]}, "run_times": {"this_property": ["r²SCAN single point with band energies, 6 runs (4 atoms, 420 k-points): from 35 s (bands at 320 k-points) to 53 s (bands at 290 k-points) on 4 vCPUs (Intel Xeon), summing to 4.6 min.", "r²SCAN single point with band energies, 5 runs (4 atoms, 420 k-points): from 19 s (bands at 754 k-points) to 40 s (bands at 1,794 k-points) on 16 vCPUs, summing to 2.8 min.", "BoltzTraP2, band interpolation and Boltzmann transport, 4 runs (4 atoms, 3 bands): from 2 s (117 irreducible k-points) to 19 s (1,956 irreducible k-points) on 4 vCPUs (AMD EPYC), summing to 27 s.", "BoltzTraP2, band interpolation and Boltzmann transport (4 atoms, 3 bands, 5,382 irreducible k-points): 97 s on 32 vCPUs (AMD EPYC).", "Together these used 1.9 vCPU-hours."]}}